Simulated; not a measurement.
{"material": "amorphous SiO₂/largely crystalline HfO₂ with an oxide layer of 75% Al and 25% V", "family": "dipole layers between amorphous silica and largely crystalline hafnia", "design": {"dopant": "V", "codopant": "Al", "share": 75}, "added_cations_1e14_per_cm2": {"Al": 5.44, "V": 1.81}, "method": "Learned potentials made this structure. NEP89 quenched the two films, and PET-MAD relaxed them, and then, with every mass set to 25 u, melted the middle of the stack at 5000 K, held it at 3200 K for 4.5 ps, cooled it to 1400 K in 9 ps and then to 100 K, and relaxed it. r²SCAN at 500 eV (PAW, Γ point, dipole correction) then relaxed it for up to 12 steps, towards 0.12 eV/Å. Atoms tagged 0 stayed where the potentials put them, and those tagged 2 moved as one body. The undoped stacks' and crystalline oxides' values were calculated beforehand in the DFT code, with the same PAW files. A threshold shift is the vacuum step of a blank, which is the same stack with a layer of HfO₂, less this stack's.", "check_against_measurements": "This method missed its check: for six elements, differences between mean shifts were 0.32 V off, where 0.25 was allowed and predicting no change gives 0.44. That supports a large change's direction, and not its size. The other quantities are unchecked. Measured with Al alone, in other stacks: +40 mV for each 10¹⁴/cm² (Suarez-Segovia et al., IEEE Electron Device Letters), and +0.12 V for 0.56 nm of its oxide (Zheng et al., IEEE Transactions on Electron Devices, 2022). No measured shift was compared for V.", "limits": "There is no silicon channel, gate metal or fixed charge, and the layer was put at the interface by hand. The potentials have no explicit long-range electrostatics. PET-MAD's energies favour large dipoles more than r²SCAN's do, so it probably exaggerates differences between layers. The slab's free faces can set its gap. The melt's height is fixed by an assumed volume for each oxide, which the added thickness mostly repeats.", "note": "This is one small glass. Its step scatters from glass to glass by 0.6 to 1.2 V, depending on the layer, so only the mean of many is a prediction. A state's shares are as the DFT code divides it among the atoms, and another division would give other shares.", "zero_of_the_shifts": "The blank only adds HfO₂ to HfO₂, which should shift nothing, yet its vacuum step lies 0.26 ± 0.05 V from that of the stack with no layer, for an unknown cause. So the zero of these shifts is unsure by about that much, and those from the blank were mostly more negative than the measured ones.", "threshold_shift_of_all_cells_V": {"mean": 0.284, "standard_error": 0.077, "cells": 127, "mean_from_the_stack_with_no_layer": 0.555}, "r2SCAN": {"vacuum_step_hafnia_less_silica_eV": -1.01, "slab_gap_eV": 2.573, "highest_filled_state_shares": {"O": 0.94, "Si": 0.0, "Hf": 0.03, "Al": 0.02, "V": 0.0}, "lowest_empty_state_shares": {"O": 0.29, "Si": 0.02, "Hf": 0.01, "Al": 0.0, "V": 0.69}, "threshold_shift_V": -0.914, "largest_force_left_eV_per_angstrom": 0.111, "dopants": {"Al": {"effective_coordination_number": 3.86, "oxygen_bond_angstrom": 1.795, "share_of_its_oxygens_on_Si": 0.23, "share_of_its_oxygens_on_Hf": 0.73}, "V": {"effective_coordination_number": 3.54, "oxygen_bond_angstrom": 1.702, "share_of_its_oxygens_on_Si": 0.29, "share_of_its_oxygens_on_Hf": 0.57}}, "Si_O_Si_bridges": 43, "oxygens_on_one_Si": 10, "O_O_bonds": 0}, "structure_from_the_learned_potentials": {"cell_angstrom": [10.5, 10.5, 29.0], "elements": "O O O O O Si O Si O O O O Si O Si O Si O Si O O O O Si O Si Si Si O Si O O O Si O Si Si O Si Si O O Si O O Si O Si O O O O O O O Si Si O O O O Si O O O O O O Si O O Si O O O O Hf O Hf Hf Hf Hf O O O O O O O Hf O O O O O O Hf O Hf Hf O O O O O O Hf O O O O Hf O Hf O O O Hf O Hf O O O O Hf O O O O O Hf Hf Hf O O Hf Hf O O Hf O Hf Hf Hf Al V O Al V O O O O O O O O O O O O O Al Al Al Al", "tags": "1110100010101001100111111110100100011111110100100011001110100000010000101121112222212122212111212212111121221121212122222211221222121111121121121111111111111111111111", "positions_angstrom": [[4.742, 1.595, 10.393], [2.955, 7.829, 9.994], [5.309, 7.038, 11.148], [7.817, 4.798, 8.031], [1.207, 2.242, 13.829], [1.522, 1.25, 6.28], [5.402, 3.393, 7.774], [4.64, 0.647, 6.412], [7.081, 1.06, 15.308], [2.52, 8.545, 5.46], [3.943, 4.561, 9.827], [1.077, 5.396, 6.761], [4.446, 0.29, 9.459], [9.558, 6.74, 7.992], [8.636, 4.002, 6.875], [9.62, 0.898, 9.4], [4.245, 8.228, 10.95], [3.071, 0.876, 6.166], [10.462, 2.067, 8.634], [5.894, 1.763, 12.892], [3.477, 8.453, 12.387], [7.491, 6.61, 9.814], [8.595, 4.452, 15.914], [9.976, 3.802, 10.885], [8.957, 2.552, 11.255], [8.96, 7.95, 15.049], [6.054, 0.633, 14.097], [1.106, 8.886, 6.178], [1.401, 7.12, 14.001], [4.436, 5.568, 5.779], [0.708, 10.421, 5.718], [0.479, 3.072, 9.808], [4.964, 9.688, 5.778], [10.241, 6.297, 6.573], [1.336, 2.779, 5.675], [8.106, 9.299, 12.706], [3.344, 4.351, 11.303], [8.681, 10.403, 11.671], [4.568, 1.944, 11.958], [9.59, 1.055, 11.031], [2.245, 3.205, 11.507], [9.479, 5.075, 10.06], [2.011, 4.146, 6.307], [0.63, 1.007, 11.621], [1.316, 8.785, 7.804], [4.153, 4.334, 8.259], [3.248, 1.18, 12.481], [5.995, 3.208, 6.25], [0.04, 7.7, 5.795], [4.352, 5.691, 7.4], [9.246, 9.047, 13.847], [0.612, 5.889, 18.1], [7.597, 3.036, 6.144], [9.241, 5.176, 5.906], [2.905, 10.314, 9.241], [1.761, 1.889, 12.385], [6.897, 6.672, 11.33], [9.753, 3.099, 7.616], [7.685, 7.929, 11.98], [5.626, 4.54, 5.385], [3.855, 8.33, 7.699], [4.02, 8.399, 6.069], [4.667, 7.1, 5.333], [5.421, 1.825, 5.646], [1.115, 1.322, 7.825], [5.04, 9.524, 10.334], [2.792, 3.655, 7.66], [5.012, 0.698, 7.996], [2.661, 8.774, 8.722], [3.067, 4.83, 5.265], [4.635, 3.63, 12.12], [8.626, 5.834, 8.961], [5.55, 9.651, 16.829], [2.457, 3.11, 19.622], [2.347, 2.018, 23.733], [4.42, 7.923, 18.623], [3.995, 9.605, 19.641], [5.85, 5.5, 20.153], [7.597, 8.416, 23.306], [2.346, 5.83, 22.211], [0.597, 8.417, 23.309], [0.597, 3.166, 23.309], [7.597, 6.943, 21.918], [9.239, 0.531, 20.111], [0.596, 9.668, 21.724], [0.7, 2.934, 17.81], [0.598, 1.694, 21.919], [5.848, 7.271, 23.733], [0.597, 4.418, 21.726], [2.637, 6.786, 18.41], [9.345, 9.71, 23.68], [2.31, 0.308, 20.158], [4.62, 0.462, 14.765], [7.671, 2.768, 17.543], [9.346, 2.018, 23.732], [10.091, 7.465, 16.176], [4.098, 8.416, 23.31], [7.596, 1.693, 21.918], [4.286, 4.2, 19.674], [5.846, 5.83, 22.211], [2.857, 3.999, 15.699], [0.415, 4.82, 15.133], [2.53, 1.32, 16.399], [7.305, 8.03, 18.514], [2.346, 7.269, 23.735], [3.952, 5.163, 17.97], [5.846, 0.58, 22.208], [9.347, 7.269, 23.734], [2.526, 6.768, 16.421], [2.019, 8.502, 19.296], [4.095, 4.416, 21.727], [9.432, 1.666, 18.289], [7.596, 9.667, 21.723], [9.278, 4.821, 13.916], [4.095, 9.666, 21.725], [5.804, 3.031, 19.409], [2.344, 9.711, 23.683], [2.346, 0.581, 22.209], [0.597, 6.944, 21.92], [9.347, 0.581, 22.208], [5.846, 2.02, 23.733], [5.846, 4.462, 23.685], [7.882, 3.334, 13.875], [9.475, 5.719, 20.084], [7.596, 3.165, 23.309], [4.097, 1.694, 21.92], [9.608, 2.041, 16.027], [4.096, 6.942, 21.922], [7.594, 4.417, 21.726], [2.344, 4.46, 23.686], [7.433, 4.216, 19.525], [9.347, 5.83, 22.21], [7.788, 9.633, 19.621], [9.346, 3.201, 19.595], [3.918, 0.491, 18.189], [2.149, 1.497, 18.456], [1.326, 2.924, 15.673], [9.346, 4.459, 23.682], [2.338, 5.628, 20.084], [4.383, 5.343, 15.888], [5.847, 9.711, 23.682], [0.62, 4.37, 19.526], [9.197, 6.836, 18.371], [4.097, 3.165, 23.31], [7.202, 10.163, 16.444], [2.834, 6.975, 13.131], [7.83, 5.479, 18.107], [6.312, 4.001, 13.276], [8.111, 2.889, 15.878], [6.714, 9.854, 13.369], [2.755, 5.719, 11.883], [8.63, 6.614, 14.213], [6.988, 5.302, 12.22], [5.646, 6.727, 16.36], [5.875, 10.305, 20.035], [8.048, 0.178, 17.869], [3.996, 6.426, 14.123], [5.557, 4.185, 14.809], [10.383, 4.427, 12.3], [0.518, 0.316, 18.379], [9.656, 8.529, 19.464], [7.826, 8.645, 15.929], [5.837, 7.952, 17.495], [0.99, 6.424, 15.672], [4.126, 0.353, 16.422], [0.627, 9.564, 19.776]]}, "structure_after_r2SCAN": {"cell_angstrom": [10.5, 10.5, 29.0], "elements": "O O O O O Si O Si O O O O Si O Si O Si O Si O O O O Si O Si Si Si O Si O O O Si O Si Si O Si Si O O Si O O Si O Si O O O O O O O Si Si O O O O Si O O O O O O Si O O Si O O O O Hf O Hf Hf Hf Hf O O O O O O O Hf O O O O O O Hf O Hf Hf O O O O O O Hf O O O O Hf O Hf O O O Hf O Hf O O O O Hf O O O O O Hf Hf Hf O O Hf Hf O O Hf O Hf Hf Hf Al V O Al V O O O O O O O O O O O O O Al Al Al Al", "tags": "1110100010101001100111111110100100011111110100100011001110100000010000101121112222212122212111212212111121221121212122222211221222121111121121121111111111111111111111", "positions_angstrom": [[4.83, 1.546, 10.431], [2.984, 7.814, 9.983], [5.378, 7.044, 11.155], [7.817, 4.798, 8.031], [1.397, 2.289, 13.895], [1.522, 1.25, 6.28], [5.402, 3.393, 7.774], [4.64, 0.647, 6.412], [7.339, 1.083, 15.35], [2.52, 8.545, 5.46], [3.988, 4.556, 9.83], [1.077, 5.396, 6.761], [4.477, 0.278, 9.466], [9.558, 6.74, 7.992], [8.636, 4.002, 6.875], [9.672, 0.907, 9.456], [4.294, 8.206, 10.919], [3.071, 0.876, 6.166], [10.462, 2.067, 8.634], [6.067, 1.744, 12.919], [3.559, 8.457, 12.367], [7.529, 6.647, 9.812], [8.899, 4.41, 15.983], [10.054, 3.814, 10.892], [9.075, 2.551, 11.33], [9.195, 7.913, 15.086], [6.286, 0.651, 14.149], [1.106, 8.886, 6.178], [1.618, 7.097, 14.08], [4.436, 5.568, 5.779], [0.708, 10.421, 5.718], [0.525, 3.083, 9.787], [4.964, 9.688, 5.778], [10.241, 6.297, 6.573], [1.336, 2.779, 5.675], [8.28, 9.262, 12.746], [3.477, 4.317, 11.336], [8.848, 10.378, 11.724], [4.721, 1.926, 12.0], [9.718, 1.062, 11.091], [2.358, 3.188, 11.516], [9.462, 5.041, 10.056], [2.011, 4.146, 6.307], [0.758, 1.031, 11.681], [1.316, 8.785, 7.804], [4.153, 4.334, 8.259], [3.394, 1.188, 12.553], [5.995, 3.208, 6.25], [0.04, 7.7, 5.795], [4.352, 5.691, 7.4], [9.458, 8.968, 13.838], [0.928, 5.884, 18.153], [7.597, 3.036, 6.144], [9.241, 5.176, 5.906], [2.926, 10.31, 9.257], [1.908, 1.9, 12.442], [6.968, 6.692, 11.341], [9.753, 3.099, 7.616], [7.785, 7.926, 12.002], [5.626, 4.54, 5.385], [3.855, 8.33, 7.699], [4.02, 8.399, 6.069], [4.667, 7.1, 5.333], [5.421, 1.825, 5.646], [1.115, 1.322, 7.825], [5.086, 9.487, 10.281], [2.792, 3.655, 7.66], [5.012, 0.698, 7.996], [2.661, 8.774, 8.722], [3.067, 4.83, 5.265], [4.78, 3.604, 12.125], [8.626, 5.834, 8.961], [5.854, 9.666, 16.887], [2.784, 3.13, 19.666], [2.681, 2.019, 23.816], [4.739, 7.945, 18.693], [4.325, 9.615, 19.728], [6.184, 5.519, 20.227], [7.931, 8.417, 23.388], [2.68, 5.83, 22.293], [0.931, 8.418, 23.391], [0.931, 3.166, 23.391], [7.931, 6.944, 22.0], [9.54, 0.545, 20.185], [0.93, 9.668, 21.806], [0.99, 2.918, 17.886], [0.932, 1.695, 22.001], [6.182, 7.272, 23.815], [0.931, 4.418, 21.808], [2.957, 6.804, 18.484], [9.679, 9.711, 23.762], [2.652, 0.324, 20.239], [4.867, 0.477, 14.842], [7.964, 2.74, 17.605], [9.68, 2.019, 23.814], [10.338, 7.441, 16.211], [4.432, 8.417, 23.392], [7.93, 1.694, 22.0], [4.608, 4.238, 19.744], [6.18, 5.83, 22.293], [3.112, 4.032, 15.844], [0.693, 4.811, 15.197], [2.827, 1.322, 16.477], [7.62, 8.04, 18.578], [2.68, 7.27, 23.817], [4.275, 5.212, 18.041], [6.18, 0.581, 22.29], [9.681, 7.27, 23.816], [2.802, 6.803, 16.489], [2.346, 8.509, 19.398], [4.429, 4.416, 21.81], [9.74, 1.657, 18.378], [7.93, 9.668, 21.805], [9.557, 4.801, 13.989], [4.429, 9.667, 21.807], [6.114, 3.064, 19.454], [2.678, 9.712, 23.765], [2.68, 0.582, 22.291], [0.931, 6.945, 22.002], [9.681, 0.582, 22.29], [6.18, 2.021, 23.815], [6.18, 4.462, 23.767], [8.099, 3.375, 13.924], [9.796, 5.729, 20.157], [7.93, 3.166, 23.391], [4.431, 1.694, 22.002], [9.891, 1.988, 16.085], [4.43, 6.943, 22.004], [7.928, 4.417, 21.808], [2.678, 4.461, 23.768], [7.753, 4.236, 19.608], [9.681, 5.831, 22.292], [8.104, 9.636, 19.691], [9.658, 3.209, 19.665], [4.225, 0.481, 18.259], [2.465, 1.498, 18.534], [1.615, 2.921, 15.763], [9.68, 4.46, 23.764], [2.658, 5.644, 20.154], [4.638, 5.4, 15.933], [6.181, 9.712, 23.764], [0.939, 4.375, 19.591], [9.516, 6.842, 18.452], [4.431, 3.166, 23.392], [7.5, 10.187, 16.496], [3.029, 6.972, 13.181], [8.166, 5.472, 18.17], [6.53, 4.034, 13.308], [8.401, 2.849, 15.95], [6.929, 9.853, 13.45], [2.943, 5.688, 11.971], [8.834, 6.564, 14.278], [7.074, 5.319, 12.204], [5.922, 6.759, 16.412], [6.199, 10.319, 20.108], [8.361, 0.172, 17.927], [4.233, 6.497, 14.168], [5.748, 4.216, 14.819], [10.528, 4.468, 12.273], [0.84, 0.312, 18.484], [9.975, 8.537, 19.55], [8.105, 8.668, 15.968], [6.152, 7.964, 17.561], [1.258, 6.403, 15.772], [4.414, 0.341, 16.5], [0.953, 9.557, 19.865]]}, "run_times": ["melt and quench of 2 cells with the learned potential PET-MAD, 64 runs (166 atoms): 2,394 to 5,449 s each on 4 vCPUs (AMD EPYC, Intel Xeon).", "r²SCAN relaxation, 128 runs (166 atoms): 111 to 646 s each on 16 vCPUs (AMD EPYC, Intel Xeon).", "HSE06 single point, 4 runs (166 atoms): 408 to 1,117 s each on 16 vCPUs (AMD EPYC, Intel Xeon)."]}